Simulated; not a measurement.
{"formula": "Na3Rh(NO2)6", "space_group": "R-3m", "property": "band gap under pressure", "method": {"name": "r²SCAN, from cells of slightly less and more volume with the shape and atoms relaxed, at 0 K", "program": "dft", "known_error": "In our tests of r²SCAN on nine mostly stiff crystals without moments, the gap's dE/d ln V was on average 1.0 eV from the measured one and its dE/dP 7 meV per GPa, though a soft crystal's error per GPa can be many times that."}, "notes": ["The remaining notes are on the crystal's structure and ground state.", "In our tests on compounds of Rh, Ir, Pd, Pt or Au with oxygen or a halogen, the gap in r²SCAN was typically 30 to 50% narrower than HSE06's, which may itself be too wide."], "caution": "Some of these results are doubtful; see the notes after them.", "values": {"gap_slope_with_pressure_meV_per_GPa": -22.1, "gap_slope_with_log_volume_eV": 0.82, "least_direct_gap_slope_with_log_volume_eV": 0.79, "hydrostatic_bulk_modulus_GPa": 37.2}, "structure": {"cell": {"a": 7.945, "c": 14.718}, "sites": [["Na", "3a", 0, 0, 0], ["Na", "6c", 0, 0, 0.2328], ["Rh", "3b", 0, 0, 0.5], ["N", "18h", 0.1259, 0.8741, 0.5773], ["O", "18h", 0.1244, 0.8756, 0.6607], ["O", "18h", 0.1283, 0.8717, 0.1291]], "relaxed_in": "r²SCAN", "starting_structure": "a measured one from the Crystallography Open Database"}, "ground_state": {"method": "r²SCAN", "program": "dft", "energy_above_hull_meV_per_atom": 65, "band_gap_eV": 3.01, "magnetic_order": "none"}, "notes_on_the_results": {"notes": ["With 2% less and more volume (steps of 0.02 in ln V), and the shape and atoms relaxed, the pressure changes by +0.79 and −0.69 GPa, which is a bulk modulus of 37.2 GPa. Each 1% of volume changes a by 0.32% and c by 0.37%.", "The r²SCAN gap changes by −17 meV when squeezed and by +16 meV when stretched, so dE/d ln V is 0.82 eV and dE/dP is −22.1 meV per GPa.", "The least direct gap changes by −16 meV when squeezed and by +16 meV when stretched, so its dE/d ln V is 0.79 eV and its dE/dP is −21.2 meV per GPa.", "A slope of under 1 eV in the volume is within the method's error, so even its sign is unsure."]}, "run_times": {"this_property": ["r²SCAN relaxation in a fixed cell, 5 runs (22 atoms, 175 k-points): from 10 s (3 steps) to 16 s (5 steps) on 16 vCPUs (AMD EPYC), summing to 68 s.", "r²SCAN single point with band energies, 3 runs (22 atoms, 50 k-points): from 13 s to 16 s (both of those: bands at 26 k-points) on 4 vCPUs (AMD EPYC), summing to 43 s.", "Together these used 21 vCPU-minutes."]}}